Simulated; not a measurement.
{"material": "amorphous SiO₂/largely crystalline HfO₂ with an oxide layer of 75% Mg and 25% Pr", "family": "dipole layers between amorphous silica and largely crystalline hafnia", "design": {"dopant": "Mg", "codopant": "Pr", "share": 25}, "added_cations_1e14_per_cm2": {"Mg": 5.44, "Pr": 1.81}, "method": "Learned potentials made this structure. NEP89 quenched the two films, and PET-MAD relaxed them, and then, with every mass set to 25 u, melted the middle of the stack at 5000 K, held it at 3200 K for 4.5 ps, cooled it to 1400 K in 9 ps and then to 100 K, and relaxed it. r²SCAN in our DFT code at 500 eV (PAW, Γ point, dipole correction) then relaxed it for up to 12 steps, towards 0.12 eV/Å. Atoms tagged 0 stayed where the potentials put them, and those tagged 2 moved as one body. The undoped stacks' and crystalline oxides' values were calculated beforehand in our DFT code, with the same PAW files. A threshold shift is the vacuum step of a blank, which is the same stack with a layer of HfO₂, less this stack's. The learned potential is poor for open 4f shells, so it melted La in place of Pr, and only the DFT relaxation tells the two apart. There Pr is trivalent, with its 4f electrons held in the core, so their levels are left out of the gap.", "check_against_measurements": "This method missed its check: for six elements, differences between mean shifts were 0.32 V off, where 0.25 was allowed and predicting no change gives 0.44. That supports a large change's direction, and not its size. The other quantities are unchecked. No measured shift was compared for Pr.", "limits": "There is no silicon channel, gate metal or fixed charge, and the layer was put at the interface by hand. The potentials have no explicit long-range electrostatics. PET-MAD's energies favour large dipoles more than r²SCAN's do, so it probably exaggerates differences between layers. The slab's free faces can set its gap. The melt's height is fixed by an assumed volume for each oxide, which the added thickness mostly repeats.", "note": "This is one small glass. Its step scatters from glass to glass by 0.6 to 1.2 V, depending on the layer, so only the mean of many is a prediction. A state's shares are as our DFT code divides it among the atoms, and another division would give other shares.", "caution": "Some of these results are doubtful; see the notes after them.", "zero_of_the_shifts": "The blank only adds HfO₂ to HfO₂, which should shift nothing, yet its vacuum step lies 0.26 ± 0.05 V from that of the stack with no layer, for an unknown cause. So the zero of these shifts is unsure by about that much, and those from the blank were mostly more negative than the measured ones.", "threshold_shift_of_all_cells_V": {"mean": -0.412, "standard_error": 0.072, "cells": 128, "mean_from_the_stack_with_no_layer": -0.147}, "r2SCAN": {"vacuum_step_hafnia_less_silica_eV": -1.923, "slab_gap_eV": 4.006, "highest_filled_state_shares": {"O": 0.95, "Si": 0.04, "Hf": 0.0, "Mg": 0.0, "Pr": 0.01}, "lowest_empty_state_shares": {"O": 0.39, "Si": 0.0, "Hf": 0.61, "Mg": 0.0, "Pr": 0.0}, "threshold_shift_V": 0.916, "largest_force_left_eV_per_angstrom": 0.112, "dopants": {"Mg": {"effective_coordination_number": 4.34, "oxygen_bond_angstrom": 2.012, "share_of_its_oxygens_on_Si": 0.53, "share_of_its_oxygens_on_Hf": 0.53}, "Pr": {"effective_coordination_number": 5.15, "oxygen_bond_angstrom": 2.426, "share_of_its_oxygens_on_Si": 0.64, "share_of_its_oxygens_on_Hf": 0.36}}, "Si_O_Si_bridges": 42, "oxygens_on_one_Si": 12, "O_O_bonds": 0}, "structure_from_the_learned_potentials": {"cell_angstrom": [10.5, 10.5, 28.0], "elements": "O Si O Si O O O O O O Si O Si O O O O Si O Si O O O Si O O Si O O O O Si Si Si O O Si O Si O O O O O O O Si Si Si O Si O Si Si O Si O O O O Si O Si Si O O O O O O Si O O Hf O O Hf Hf Hf Hf O Hf O O Hf O Hf Hf Hf Hf O Hf O O O Hf O O Hf Hf O O O O O O O O O O O Hf Hf O O O O O Hf O Hf Hf O Hf Hf O O O Hf O O O O O O O Hf O O O O O O O Mg O O Mg Mg Pr Mg O O Mg O O Mg O O Pr O", "tags": "01110011101001001010010001100110000011100011000111010000011110111111101121121222211212222111122112211222212212121121222121121112222112111112121111111111111111111", "positions_angstrom": [[3.092, 1.121, 7.594], [9.188, 6.194, 15.451], [4.97, 6.051, 10.126], [5.936, 8.824, 10.971], [2.183, 6.984, 5.803], [3.866, 6.94, 7.844], [1.734, 2.425, 9.403], [10.237, 8.492, 9.578], [3.514, 3.177, 11.179], [9.058, 6.115, 8.512], [3.774, 1.977, 12.256], [5.565, 9.463, 7.436], [1.804, 0.98, 8.56], [0.118, 6.324, 10.75], [3.583, 2.873, 5.78], [0.832, 9.074, 6.442], [9.334, 3.844, 10.354], [8.568, 6.41, 7.002], [1.896, 10.101, 9.364], [7.041, 9.083, 7.998], [3.903, 4.361, 8.077], [7.914, 5.103, 15.344], [1.005, 6.893, 8.115], [4.42, 4.039, 6.563], [9.868, 6.897, 6.113], [7.57, 2.945, 12.674], [9.402, 0.955, 11.662], [9.535, 0.22, 5.434], [8.294, 2.97, 8.063], [3.086, 6.559, 17.181], [3.106, 0.639, 11.622], [8.001, 0.454, 5.966], [0.483, 0.132, 6.168], [3.167, 1.306, 5.989], [6.786, 10.088, 5.228], [8.024, 4.979, 6.379], [3.289, 9.532, 11.825], [5.681, 4.743, 12.268], [6.328, 3.353, 11.757], [7.524, 7.674, 7.244], [7.779, 2.079, 5.788], [0.487, 0.898, 7.615], [6.847, 8.853, 9.613], [9.763, 4.692, 13.003], [7.997, 10.326, 7.496], [5.934, 3.531, 6.77], [3.774, 6.914, 6.199], [8.214, 2.881, 9.686], [2.262, 3.7, 10.311], [1.839, 8.716, 11.503], [7.532, 3.424, 6.712], [5.978, 7.403, 11.928], [3.947, 5.738, 8.95], [5.308, 9.598, 5.839], [4.627, 8.132, 5.488], [0.841, 7.464, 6.591], [4.285, 0.281, 5.422], [8.477, 1.405, 10.37], [8.702, 0.226, 12.899], [9.649, 7.23, 14.291], [0.837, 9.38, 10.349], [4.343, 5.45, 5.735], [10.336, 6.857, 9.282], [4.93, 6.109, 11.779], [6.739, 3.388, 10.181], [1.202, 4.07, 11.494], [2.589, 5.221, 9.789], [3.615, 6.355, 12.672], [10.154, 2.233, 12.305], [1.712, 0.873, 5.357], [10.137, 3.754, 11.758], [6.323, 9.834, 12.134], [3.886, 3.098, 20.765], [6.29, 8.438, 16.573], [5.111, 10.233, 16.596], [9.086, 8.345, 22.719], [1.658, 8.138, 17.409], [10.383, 3.094, 22.348], [2.472, 8.346, 21.247], [5.135, 3.094, 22.349], [6.607, 10.094, 20.957], [6.539, 1.315, 16.791], [2.761, 2.891, 16.957], [9.136, 6.593, 20.762], [8.968, 10.118, 18.68], [9.086, 1.347, 22.719], [10.383, 6.593, 22.347], [10.384, 10.093, 22.348], [7.72, 1.344, 21.244], [1.632, 4.856, 17.007], [2.738, 8.378, 19.127], [4.059, 3.083, 18.608], [6.919, 1.398, 14.938], [9.135, 10.093, 20.762], [3.837, 8.347, 22.723], [6.775, 4.657, 17.184], [2.547, 10.12, 17.133], [3.837, 4.851, 22.724], [2.471, 4.847, 21.248], [4.397, 6.54, 18.675], [7.208, 8.765, 14.835], [1.027, 4.844, 22.77], [3.837, 1.347, 22.722], [9.087, 4.846, 22.72], [1.358, 6.596, 20.959], [5.939, 6.471, 17.169], [9.137, 3.094, 20.761], [6.28, 8.343, 22.767], [0.047, 0.021, 11.133], [6.608, 3.094, 20.959], [1.934, 8.113, 15.412], [5.134, 10.093, 22.349], [1.315, 1.402, 17.38], [10.334, 8.791, 18.003], [6.279, 1.344, 22.77], [7.939, 2.902, 17.119], [1.358, 3.094, 20.96], [1.358, 10.096, 20.959], [7.721, 4.844, 21.244], [7.887, 1.346, 19.164], [2.47, 1.346, 21.248], [9.296, 6.831, 18.606], [0.382, 3.342, 17.694], [7.72, 8.345, 21.244], [4.07, 10.167, 18.563], [5.362, 3.304, 16.593], [3.778, 9.316, 13.335], [3.886, 10.095, 20.764], [5.134, 6.593, 22.348], [6.607, 6.594, 20.957], [3.886, 6.597, 20.764], [8.302, 4.931, 18.804], [10.368, 1.122, 18.754], [1.029, 8.344, 22.772], [0.204, 0.691, 15.966], [2.702, 1.37, 19.122], [9.207, 2.896, 18.664], [5.213, 1.391, 18.545], [0.663, 6.391, 18.116], [1.029, 1.344, 22.772], [2.778, 4.748, 19.013], [6.279, 4.843, 22.77], [8.581, 7.074, 16.738], [5.212, 8.455, 18.529], [3.75, 3.306, 15.268], [5.412, 4.678, 18.824], [8.026, 8.325, 19.173], [6.87, 0.965, 13.064], [3.45, 9.522, 15.287], [1.022, 6.369, 12.794], [3.397, 6.689, 15.098], [4.801, 7.977, 15.3], [4.333, 8.976, 10.683], [8.486, 3.672, 14.148], [2.65, 4.915, 15.235], [10.489, 5.308, 15.839], [5.701, 8.569, 13.613], [7.767, 10.126, 17.056], [3.463, 2.174, 13.792], [9.289, 9.638, 14.894], [5.422, 1.998, 12.067]]}, "structure_after_r2SCAN": {"cell_angstrom": [10.5, 10.5, 28.0], "elements": "O Si O Si O O O O O O Si O Si O O O O Si O Si O O O Si O O Si O O O O Si Si Si O O Si O Si O O O O O O O Si Si Si O Si O Si Si O Si O O O O Si O Si Si O O O O O O Si O O Hf O O Hf Hf Hf Hf O Hf O O Hf O Hf Hf Hf Hf O Hf O O O Hf O O Hf Hf O O O O O O O O O O O Hf Hf O O O O O Hf O Hf Hf O Hf Hf O O O Hf O O O O O O O Hf O O O O O O O Mg O O Mg Mg Pr Mg O O Mg O O Mg O O Pr O", "tags": "01110011101001001010010001100110000011100011000111010000011110111111101121121222211212222111122112211222212212121121222121121112222112111112121111111111111111111", "positions_angstrom": [[3.092, 1.121, 7.594], [9.281, 6.162, 15.102], [5.023, 6.018, 10.085], [5.973, 8.82, 10.877], [2.183, 6.984, 5.803], [3.866, 6.94, 7.844], [1.742, 2.411, 9.414], [10.212, 8.463, 9.573], [3.566, 3.179, 11.139], [9.058, 6.115, 8.512], [3.861, 1.913, 12.12], [5.565, 9.463, 7.436], [1.804, 0.98, 8.56], [0.141, 6.273, 10.735], [3.583, 2.873, 5.78], [0.832, 9.074, 6.442], [9.393, 3.813, 10.351], [8.568, 6.41, 7.002], [1.966, 10.006, 9.199], [7.041, 9.083, 7.998], [3.903, 4.361, 8.077], [8.01, 5.096, 15.057], [1.005, 6.893, 8.115], [4.42, 4.039, 6.563], [9.868, 6.897, 6.113], [7.669, 2.97, 12.553], [9.479, 0.919, 11.477], [9.535, 0.22, 5.434], [8.294, 2.97, 8.063], [3.27, 6.563, 16.802], [3.232, 0.618, 11.37], [8.001, 0.454, 5.966], [0.483, 0.132, 6.168], [3.167, 1.306, 5.989], [6.786, 10.088, 5.228], [8.024, 4.979, 6.379], [3.337, 9.51, 11.612], [5.729, 4.761, 12.272], [6.395, 3.395, 11.712], [7.524, 7.674, 7.244], [7.779, 2.079, 5.788], [0.487, 0.898, 7.615], [6.937, 8.834, 9.587], [9.834, 4.57, 13.07], [7.997, 10.326, 7.496], [5.934, 3.531, 6.77], [3.774, 6.914, 6.199], [8.233, 2.913, 9.669], [2.282, 3.687, 10.308], [1.855, 8.74, 11.396], [7.532, 3.424, 6.712], [6.077, 7.415, 11.834], [3.947, 5.738, 8.95], [5.308, 9.598, 5.839], [4.627, 8.132, 5.488], [0.841, 7.464, 6.591], [4.285, 0.281, 5.422], [8.453, 1.41, 10.296], [8.799, 0.041, 12.616], [9.743, 7.242, 13.985], [0.877, 9.365, 10.209], [4.343, 5.45, 5.735], [10.338, 6.826, 9.288], [5.029, 6.128, 11.721], [6.765, 3.466, 10.133], [1.237, 4.011, 11.514], [2.608, 5.22, 9.812], [3.729, 6.426, 12.614], [10.166, 2.15, 12.269], [1.712, 0.873, 5.357], [10.157, 3.692, 11.778], [6.298, 9.896, 11.992], [4.13, 3.134, 20.386], [6.497, 8.474, 16.305], [5.394, 10.349, 16.331], [9.331, 8.38, 22.341], [1.867, 8.143, 17.049], [10.628, 3.129, 21.969], [2.716, 8.382, 20.868], [5.38, 3.13, 21.971], [6.851, 10.13, 20.579], [6.845, 1.341, 16.597], [2.97, 2.939, 16.608], [9.38, 6.629, 20.383], [9.262, 10.151, 18.302], [9.33, 1.382, 22.341], [10.628, 6.629, 21.969], [10.629, 10.129, 21.97], [7.965, 1.38, 20.865], [1.814, 4.891, 16.642], [2.965, 8.398, 18.753], [4.286, 3.13, 18.235], [7.394, 1.499, 14.738], [9.38, 10.128, 20.384], [4.082, 8.383, 22.344], [6.966, 4.71, 16.893], [2.762, 10.137, 16.781], [4.081, 4.886, 22.345], [2.715, 4.883, 20.869], [4.575, 6.582, 18.303], [7.334, 8.776, 14.555], [1.272, 4.88, 22.391], [4.081, 1.383, 22.344], [9.331, 4.881, 22.342], [1.603, 6.632, 20.58], [6.094, 6.501, 16.82], [9.381, 3.13, 20.383], [6.524, 8.379, 22.389], [0.199, 0.167, 10.807], [6.853, 3.129, 20.58], [2.02, 8.104, 15.053], [5.379, 10.129, 21.97], [1.531, 1.437, 17.042], [10.545, 8.776, 17.609], [6.524, 1.379, 22.392], [8.214, 3.004, 16.744], [1.602, 3.13, 20.582], [1.602, 10.132, 20.581], [7.966, 4.88, 20.866], [8.105, 1.378, 18.714], [2.715, 1.381, 20.87], [9.513, 6.862, 18.237], [0.596, 3.366, 17.317], [7.965, 8.38, 20.866], [4.307, 10.22, 18.204], [5.584, 3.316, 16.299], [3.851, 9.315, 13.106], [4.13, 10.131, 20.386], [5.379, 6.629, 21.969], [6.851, 6.629, 20.579], [4.131, 6.633, 20.385], [8.505, 4.962, 18.492], [10.623, 1.179, 18.461], [1.273, 8.38, 22.393], [0.342, 0.678, 15.73], [2.929, 1.397, 18.748], [9.45, 2.948, 18.302], [5.452, 1.453, 18.281], [0.882, 6.408, 17.801], [1.273, 1.379, 22.393], [2.987, 4.785, 18.655], [6.524, 4.879, 22.391], [8.712, 7.064, 16.41], [5.428, 8.498, 18.224], [3.935, 3.345, 14.931], [5.609, 4.729, 18.509], [8.271, 8.378, 18.807], [7.028, 0.962, 12.886], [3.518, 9.606, 14.969], [1.112, 6.241, 12.777], [3.585, 6.743, 14.72], [4.891, 8.106, 15.134], [4.379, 8.885, 10.514], [8.536, 3.333, 14.223], [2.779, 4.945, 14.852], [10.635, 5.376, 15.54], [5.774, 8.629, 13.448], [8.028, 10.111, 16.719], [3.513, 1.988, 13.668], [9.453, 9.591, 14.61], [5.505, 2.028, 12.012]]}, "notes_on_the_results": {"known_limit": "Where our DFT code holds a lanthanide's 4f shell in the core, it uses pslibrary's PAW files with an added f projector. That projector was set by agreement with VASP, so a repeat in VASP isn't wholly independent. "}, "run_times": ["melt and quench of 2 cells with the learned potential PET-MAD, 64 runs (161 atoms): 2,188 to 4,863 s each on 4 vCPUs (AMD EPYC, Intel Xeon).", "r²SCAN relaxation in our DFT code, 128 runs (161 atoms): 121 to 919 s each on 16 vCPUs (AMD EPYC, Intel Xeon).", "HSE06 single point in our DFT code, 4 runs (161 atoms): 596 to 662 s each on 16 vCPUs (AMD EPYC)."]}